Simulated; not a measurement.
{"property": "core-level binding energies and their shifts (XPS)", "surface": "Mo(110), with half a layer of O in threefold hollows (2×1)", "species": "AlMe2Cl (chlorodimethylaluminium), adsorbed whole. Its Al is bonded to 1 O of the surface; its Cl is bonded to 2 Mo of the surface.", "structure_from": "r²SCAN+rVV10 in our DFT code relaxed it, after a search with a learned potential. It's the lowest structure found in which the adsorbate stays whole, but the search also met a lower product of a reaction. In that functional it lies at -2.13 eV from the clean slab and the free adsorbate.", "series": ["Core levels after adsorption of the methylaluminium chlorides on Mo(110), with half a layer of O in threefold hollows (2×1), changing the number of Cl", "Core levels after adsorption of compounds of Al on Mo(110), with half a layer of O in threefold hollows (2×1), changing the ligands", "Core levels after adsorption of AlMe2Cl on metals with adsorbed O, changing the metal, with its usual cover of O", "Core levels after adsorption of AlMe2Cl on the metals, nitrides and oxides that meet in selective deposition, changing the surface"], "slab": "The slab was cut from the bulk crystal, with 4 atomic layers. The lowest 2 are held at the bulk's places. Here its cell has 64 Mo, 8 O, Al, 2 C, 6 H and Cl in all, on 1.12 nm², which makes 0.89 of the added species per nm². The pattern of O is borrowed from W(110).", "definition": "A binding energy is the energy that takes one electron out of that atom's core shell, with the other electrons relaxed and the nuclei held, as in the main line of an X-ray photoelectron spectrum (XPS). It counts from the Fermi level. For a shift from a gas, the clean face's work function is added. A shift is this line less the other, so that a positive one is a higher binding energy. Its initial-state part is the change in the depth of the shell's Kohn–Sham level without a hole, and its final-state part is the rest, which is negative where the hole is better screened. Satellites, multiplets and vibrations are left out.", "method": "Plane-wave PAW DFT in VASP 6.6.1, in r²SCAN, RPBE and PBEsol, all on that one structure, with a cutoff of 450 eV, real-space projectors, Gaussian smearing of 0.15 eV, a Γ-centred 3×3 mesh, and the Coulomb kernel cut off across the vacuum. The PAW files are Mo_sv, O, Al_GW, C, H and Cl_GW. Each energy is the difference of two self-consistent total energies, with and without the hole (ΔSCF). The hole is spherical and has no spin, and the rest of the core is frozen. The runs have no spin. The electron goes to the Fermi level. Our own classical correction, for a charge and its mirror image with the calculated dipole, takes out the repulsion of the hole's periodic images. Charges are Bader's, from critic2, and count the hole's own. They're only a rough guide to a shift, since a hole makes its atom's basin swell, and the border between two atoms of one element moves easily. So a species' gain of Bader electrons overstates what the hole draws from the slab, most of all where its atom is bonded to the surface. A bond here is a distance within about 0.4 Å of the sum of two covalent radii.", "scale": "The calculation gives only differences, so each functional is made to match one measured line of each element, which no shift depends on: Al 2p3/2 at 72.7 eV from the Fermi level in aluminium (as given by Preobrajenski et al., 2021); Cl 2p3/2 at 207.39 eV in HCl gas (as given by Beach, 1985); C 1s at 290.84 eV in CH4 gas (as given by Wang and Chong, 2025); Mo 3d5/2 at 227.9 eV from the Fermi level in molybdenum (as given by the X-Ray Data Booklet); O 1s at 539.9 eV in H2O gas (as given by Ozaki et al., 2016).", "known_errors": "Our lab check was on faces of metals, clean and with atoms or small molecules. r²SCAN missed 19 measured shifts of the substrate's own top atoms by 0.07 eV on average, or 20% of their mean size (RPBE by 0.06 eV and PBEsol by 0.06 eV), and by 0.1 at most, and had the right sign in 15 of the 15 of 0.2 eV or more. It missed 34 binding energies by 0.20 eV on average, or 0.05% (RPBE by 0.26 eV and PBEsol by 0.27 eV), and by 0.7 at most. In a change of those from one species or surface to another it missed by 0.29 eV, or 23% of the changes' mean size. That met our own marks. It had no case like this one, with such a species on this sort of substrate, so these values' errors may be larger. The scale of Al is set in a metallic crystal, and carries over to other materials less well. On such scales r²SCAN's binding energies of gases were off from measurements by -0.1 to +0.1 eV for Sn, -1.2 to -0.3 eV for Ti, -1.1 to -0.3 eV for Cr, +0.3 to +0.4 eV for Fe and +0.2 to +0.9 eV for Co (at most 0.3%), and no other element was tested. A distance between such a line and another element's has that error too, and shifts between like compounds should be surer. On the molecules by which we chose the PAW files, r²SCAN's shifts differed on average from those of all-electron PySCF, whose whole core relaxes, by 0.15 eV for Al (6%; 6 molecules; 0.09 eV in the final-state part alone), 0.09 eV for Cl (3%; 7 molecules; 0.03 eV in the final-state part alone), 0.05 eV for C (1%; 10 molecules; 0.03 eV in the final-state part alone), 0.17 eV for Mo (3%; 4 molecules; 0.04 eV in the final-state part alone) and 0.03 eV for O (2%; 8 molecules; 0.05 eV in the final-state part alone). In tests on Al, Cu or Ru, a line moved by 0.02 eV on average and 0.07 at most with the holes twice as far apart, at the same coverage (6 holes, in PBEsol); by 0.01 eV on average and 0.02 at most with a finer k-mesh (6 holes, in PBEsol); by 0.04 eV on average and 0.14 at most with a cutoff of 600 eV and exact projectors (6 holes, in r²SCAN). At the top of a tall species the holes' distance moved one by 0.11 eV. No thicker slab of a metal was tested. No shift of a surface species from a free molecule was checked against measurements, and such a one also has the error of the face's vacuum level. The lines are for this coverage, and include the field of the species in the other cells. In three PBEsol tests outside metals, a quarter of the coverage moved a line by 0.14 to 0.37 eV, or 14 to 27% of the species' change to the vacuum level. A line also depends on its structure: bonds 0.02 Å shorter moved one molecule's Hf 4f by 0.22 eV.", "substrate": {"about": "Its own lines are of a hole in a supercell of 64 atoms of the bulk crystal, at the slab's calculated lattice. The scales' crystals have lattices of their own, so even a pure metal's line can differ a little from the one that sets its scale.", "binding_energy_eV": {"Mo 3d5/2": {"r²SCAN": 227.9, "RPBE": 227.9, "PBEsol": 227.9}}, "clean_face's_work_function_eV": {"r²SCAN": 5.09, "RPBE": 4.9, "PBEsol": 5.16}, "work_function_with_the_species_in_r²SCAN_eV": 4.92}, "lines": [{"line": "Al 2p3/2", "atom": "Al1", "which_is": "Al in AlMe2Cl, bonded to 2 C and Cl, and to O of the surface", "atoms_like_it_with_itself": 1, "bond_lengths_ang": {"C": [1.94, 1.94], "Cl": [2.43], "surface O": [1.83]}, "height_over_the_clean_face's_outermost_heavy_atom_ang": 1.9, "binding_energy_eV": {"r²SCAN": 73.42, "RPBE": 73.45, "PBEsol": 73.31}, "shifts": [{"from": "free AlMe2Cl's Al bonded to 2 C and Cl", "eV": {"r²SCAN": -1.94, "RPBE": -1.98, "PBEsol": -1.9}, "initial-state_part_in_r²SCAN_eV": 0.05, "final-state_part_in_r²SCAN_eV": -1.99}], "in_r²SCAN": {"bader_charge_without_and_with_the_hole_e": [2.31, 2.41], "species'_gain_of_bader_electrons_with_the_hole": 0.4, "correction_for_the_hole's_images_already_included_eV": -0.11}}, {"line": "Cl 2p3/2", "atom": "Cl2", "which_is": "Cl in AlMe2Cl, bonded to Al, and to 2 Mo of the surface", "atoms_like_it_with_itself": 1, "bond_lengths_ang": {"Al": [2.43], "surface Mo": [2.61, 2.64]}, "height_over_the_clean_face's_outermost_heavy_atom_ang": 1.2, "binding_energy_eV": {"r²SCAN": 199.17, "RPBE": 199.19, "PBEsol": 199.2}, "shifts": [{"from": "free AlMe2Cl's Cl bonded to Al", "eV": {"r²SCAN": -1.08, "RPBE": -1.2, "PBEsol": -1.01}, "initial-state_part_in_r²SCAN_eV": 1.86, "final-state_part_in_r²SCAN_eV": -2.94}], "in_r²SCAN": {"bader_charge_without_and_with_the_hole_e": [-0.69, -0.09], "species'_gain_of_bader_electrons_with_the_hole": 0.4, "correction_for_the_hole's_images_already_included_eV": -0.03}}, {"line": "C 1s", "atom": "C3", "which_is": "C in AlMe2Cl, bonded to 3 H and Al", "atoms_like_it_with_itself": 2, "bond_lengths_ang": {"H": [1.09, 1.09, 1.1], "Al": [1.94]}, "height_over_the_clean_face's_outermost_heavy_atom_ang": 2.9, "binding_energy_eV": {"r²SCAN": 283.29, "RPBE": 283.44, "PBEsol": 283.38}, "shifts": [{"from": "free AlMe2Cl's C bonded to 3 H and Al", "eV": {"r²SCAN": -1.52, "RPBE": -1.54, "PBEsol": -1.46}, "initial-state_part_in_r²SCAN_eV": -0.02, "final-state_part_in_r²SCAN_eV": -1.5}], "in_r²SCAN": {"bader_charge_without_and_with_the_hole_e": [-0.75, -1.39], "species'_gain_of_bader_electrons_with_the_hole": 0.24, "correction_for_the_hole's_images_already_included_eV": -0.28}}, {"line": "Mo 3d5/2", "atom": "Mo4", "which_is": "surface Mo bonded to 2 O and 10 Mo, and to Cl of the species", "atoms_like_it_with_itself": 1, "bond_lengths_ang": {"O": [2.04, 2.18], "Mo": "2.61 to 3.18", "species Cl": [2.64]}, "height_over_the_clean_face's_outermost_heavy_atom_ang": -1.1, "binding_energy_eV": {"r²SCAN": 228.33, "RPBE": 228.28, "PBEsol": 228.29}, "shifts": [{"from": "the substrate's own line", "eV": {"r²SCAN": 0.43, "RPBE": 0.39, "PBEsol": 0.39}, "initial-state_part_in_r²SCAN_eV": 0.53, "final-state_part_in_r²SCAN_eV": -0.1}], "in_r²SCAN": {"bader_charge_without_and_with_the_hole_e": [0.63, 0.18], "correction_for_the_hole's_images_already_included_eV": 0.0}}, {"line": "O 1s", "atom": "O5", "which_is": "surface O bonded to 3 Mo, and to Al of the species", "atoms_like_it_with_itself": 1, "bond_lengths_ang": {"Mo": [2.09, 2.12, 2.18], "species Al": [1.83]}, "height_over_the_clean_face's_outermost_heavy_atom_ang": 0.2, "binding_energy_eV": {"r²SCAN": 530.97, "RPBE": 530.99, "PBEsol": 531.21}, "in_r²SCAN": {"bader_charge_without_and_with_the_hole_e": [-1.35, -0.88], "correction_for_the_hole's_images_already_included_eV": -0.01}}, {"line": "Mo 3d5/2", "atom": "Mo6", "which_is": "surface Mo bonded to O and 10 Mo, and to Cl of the species", "atoms_like_it_with_itself": 1, "bond_lengths_ang": {"O": [2.06], "Mo": "2.61 to 3.19", "species Cl": [2.61]}, "height_over_the_clean_face's_outermost_heavy_atom_ang": -1.1, "binding_energy_eV": {"r²SCAN": 228.19, "RPBE": 228.14, "PBEsol": 228.14}, "shifts": [{"from": "the substrate's own line", "eV": {"r²SCAN": 0.29, "RPBE": 0.24, "PBEsol": 0.24}, "initial-state_part_in_r²SCAN_eV": 0.43, "final-state_part_in_r²SCAN_eV": -0.14}], "in_r²SCAN": {"bader_charge_without_and_with_the_hole_e": [0.51, 0.07], "correction_for_the_hole's_images_already_included_eV": 0.0}}], "agreement_of_the_functionals": {"shifts_whose_sign_they_agree_on": 5, "shifts_whose_sign_they_disagree_on": 0, "their_mean_span": "0.09 eV, or 8% of the shifts' mean size"}, "clean_face's_top_atoms'_binding_energies_in_r²SCAN_eV": ["O bonded to 3 Mo, 0.0 Å deep: 530.12", "Mo bonded to 2 O and 10 Mo, 1.1 Å deep: 228.29", "Mo bonded to O and 10 Mo, 1.2 Å deep: 228.05", "Mo bonded to 14 Mo, 3.4 Å deep: 228.01"], "structure": {"about": "In Å, with z along the outward normal. The atoms with lines are numbered, and the rest of the species and the slab's nearest atoms follow.", "cell_ang": [[10.891, 0.0, 0.0], [-3.63, 10.268, 0.0], [0.0, 0.0, 22.0]], "atoms": ["Al1 0.00 0.00 0.00", "Cl2 1.42 1.83 -0.74", "C3 -1.49 0.76 0.98", "Mo4 0.07 1.47 -2.98", "O5 -0.44 -0.27 -1.76", "Mo6 2.69 1.47 -2.99", "H -2.39 0.14 0.85", "H -1.75 1.76 0.63", "H -1.30 0.81 2.06", "C 1.31 -1.27 0.67", "H 0.88 -2.26 0.82", "H 1.71 -0.92 1.64", "H 2.17 -1.39 0.01", "O -1.41 2.39 -1.91", "O 4.16 2.38 -1.88", "Mo 0.95 -1.16 -3.04", "Mo -1.91 -1.01 -3.10", "Mo 3.55 -1.02 -3.09", "O 0.43 -2.79 -1.92", "Mo -0.86 4.00 -3.04", "Mo 1.84 0.19 -5.27", "Mo 0.95 2.74 -5.26", "Mo 3.67 2.74 -5.22", "Mo -0.87 0.16 -5.24", "Mo 1.75 4.13 -3.11", "Mo 5.52 1.42 -3.03", "Mo -2.78 1.52 -3.10", "O 5.00 -0.21 -1.91", "Mo 4.60 3.98 -3.03", "Mo -1.77 2.74 -5.24", "Mo 4.57 0.19 -5.23"]}, "run_times": ["the ground state of a slab in VASP, in PBEsol and then RPBE and then r²SCAN (82 atoms): 2,517 s on 16 vCPUs (AMD EPYC).", "a core hole of a slab in VASP, in PBEsol and then RPBE and then r²SCAN, 6 runs (82 atoms): 2,344 to 3,646 s each on 16 vCPUs (AMD EPYC, Intel Xeon)."]}